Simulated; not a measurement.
{"property": "formation energy and charge levels of a defect in a 2D semiconductor or insulator", "host": "monolayer HfS₂ (1T)", "formula": "HfS2", "defect": "P on a site of S", "symbol": "P_S", "series": ["Atoms on a site of S, in monolayer HfS₂, with what is put in changing", "Monolayers with P on the site of an anion, with the host changing"], "method": "Plane-wave PAW DFT in our DFT code, on a free-standing monolayer that repeats only in its plane, with no symmetry and no vibrations. r²SCAN+rVV10 made 61 rough relaxations in a cell of 36 sites at one k-point, from different sites, remade bonds, random moves and net spins, and from the lowest neutral shapes among 120 relaxations in the learned potential PET-MAD and in another. r²SCAN+rVV10 relaxed the lowest few at each charge in the main cell of 108 sites at Γ, and HSE06, which has no dispersion here, relaxed the lowest few of those, and each charge's shape at the next. r²SCAN+rVV10 also tried HSE06's lowest. rev-vdW-DF2 relaxed only r²SCAN+rVV10's lowest, or failing that HSE06's. Each of these three functionals has its own lattice, which is held. Forces were brought under 0.025 eV/Å. The charges from −2 to +2 were tried. The screened hybrid is a single point on HSE06's structure. It is r²SCAN with a share of exact exchange that follows the sheet's calculated screening, from 10% at short range to 100% at long range. Spin–orbit coupling is only in the values that name it, which are single points with any moment along the normal. Each listed charge's lowest state in the main cell was tested by our DFT code's search for lower electronic states. A charged cell is corrected to a lone defect by our own form of the dielectric-slab correction (after Komsa and others, Phys. Rev. X 4, 031044), with r²SCAN+rVV10's static polarisabilities and the far atoms' potentials.", "lab_check_and_known_error": "This kind missed its lab check for levels, sites and ionisation energies, and passed it for the type of doping. The levels were measured by tunnelling in Mo and W dichalcogenides on substrates, while these sheets are free, and are themselves uncertain by 0.1 to 0.35 eV. With spin–orbit shifts added, HSE06's one-electron levels missed 21 measured depths by 0.30 eV on average (14% of the gap, against a mark of 10%), mostly by being shallower, and ordered 87% of clearly different pairs rightly. Its charge transition levels missed 12 by 0.29 eV (15%), the screened hybrid's by 0.27 (14%), and both ordered only 55% rightly. HSE06 had the measured type of doping in 24 of 26 cases, and the site, shape or spin in 10 of 14, some of them measured on thicker crystals, and two hosts' ionisation energies missed by 3% on average. Before doubtful measurements were set aside those were 25 of 29, 10 of 15 and, for three hosts, 6%. No formation energy was checked against a measurement. In r²SCAN+rVV10, and mostly in Mo and W dichalcogenides, a cell about twice as large moved formation energies and levels by 0.02 eV on average (under 1% of the mean energy or gap), though a shallow carrier's can move by 0.2. In that functional VASP repeated 49 formation energies to 0.02 eV on average (0.7% of their mean size), and 99 levels to under 0.01 eV (0.3% of the gap). In 59 cases from across this kind, a search with three times the starts found an HSE06 state that was over 0.1 eV lower (4% of a typical gap) at 10 of 195 charges, by up to 0.85 eV, though at none in a Mo or W dichalcogenide.", "definitions": "A defect counts as named while its guests stay near their sites and no other atom leaves its own by most of a bond. Other defects of the same atoms, such as swaps, weren't searched in full. Charge transition levels are thermodynamic, between the lowest shapes and spins found at each charge, and include the weakly screened energy of charging a sheet in vacuum. Of the band gaps, only the screened hybrid's and G₀W₀'s have that energy too, so a level just beyond another method's edge (a negative depth) can be inside a free sheet's gap. The screened hybrid's depths can be a few tenths of an eV too large, as its gap is mostly wider than G₀W₀'s and lacks spin–orbit coupling. A substrate or a dielectric would narrow the gap, and make donors and acceptors shallower. A carrier spreads over the cell if its mean weight on the outer half of the atoms is over 60% of that on all. A charge that is only such a carrier isn't counted, and a method that doesn't hold a charge has no value for its levels. A defect that is positive at mid-gap acts as a donor, and one that is negative as an acceptor, while a neutral one may still be a deep trap. There two charges are given where a level lies within 0.1 eV, and a neutral defect's spread carrier counts as given up. The screening length is 2π times the in-plane polarisability. One-electron levels are Kohn–Sham eigenvalues above that method's valence band, aligned by the far atoms with no charge correction. They're among the ten bands on either side of the last filled one, less those that spread over the cell. Without spin or spin–orbit coupling each holds two electrons. HSE06's solid reservoirs have r²SCAN+rVV10's cells, which are scaled to its own minimum unless they hold layers, chains or molecules. In a limit that is rich in one of the host's elements, the monolayer sets the other's, and no further compound is considered. A method in which the monolayer is unstable against its elements has no such limits. Heights count from the bent sheet, and nearest atoms are in Å from the defect's middle, with z along the normal. Moments are Hirshfeld's. A small v is a vacancy.", "notes": ["At the charge -2, r²SCAN+rVV10 didn't hold a further electron at the defect.", "In HSE06 the charge +2 is stable over less than 0.15 eV, which is within the method's error."], "host_values": {"lattice_constants_Å": {"HSE06": [3.649], "r²SCAN+rVV10": [3.633], "rev-vdW-DF2": [3.629]}, "bonds_in_HSE06_Å": {"Hf–S": [2.55]}, "band_gap_eV": {"HSE06": 2.18, "screened hybrid": 3.05, "r²SCAN+rVV10": 1.63, "rev-vdW-DF2": 1.22, "r²SCAN+rVV10 with spin–orbit coupling": 1.56, "G₀W₀ from r²SCAN, on HSE06's structure": 3.04}, "valence_band_from_the_vacuum_eV": {"HSE06": -7.06, "screened hybrid": -7.5, "r²SCAN+rVV10": -6.71, "rev-vdW-DF2": -6.52, "r²SCAN+rVV10 with spin–orbit coupling": -6.64}, "static_screening_length_in_r²SCAN+rVV10_Å": 101.8, "carriers_trapped_by_the_perfect_sheet": {"about": "In the same cells and methods, the sheet with no defect was searched for a pair of holes or of electrons that traps itself, from joined atoms and broken bonds, and in HSE06 for a single carrier, from a few distortions. A positive depth means that they are lower trapped than in the band, and a negative one that the state is metastable. No barrier to trapping was calculated, and none of this was checked against a measurement.", "states": [{"carriers": "two holes", "structure_in_HSE06": "Of the host's atoms, these have drawn together: S–S from 3.65 to 2.09 Å. Of the host's atoms, these have drawn apart: Hf–S from 2.55 to 3.66 Å (×2). The sheet bends by 0.2 Å across the cell.", "transition": "(+2/0)", "above_the_valence_band_eV": {"HSE06": -0.27, "screened hybrid": 0.06, "r²SCAN+rVV10": -0.7}}]}, "formation_energy_eV_per_formula_unit": {"HSE06": -5.32, "r²SCAN+rVV10": -5.21, "rev-vdW-DF2": -4.72}}, "formation_energy_when_neutral_eV": {"caution": "Some of these results are doubtful; see the notes after them.", "from black P and α-S": {"HSE06": 3.12, "r²SCAN+rVV10": 3.11, "rev-vdW-DF2": 2.88}, "on the two limits": "They are lower bounds, since a guest's own compounds with the host's elements may form first, which can raise them by several eV.", "Hf-rich, with P from black P": {"HSE06": 0.46, "r²SCAN+rVV10": 0.51, "rev-vdW-DF2": 0.52}, "S-rich, with P from black P": {"HSE06": 3.12, "r²SCAN+rVV10": 3.11, "rev-vdW-DF2": 2.88}, "notes_on_the_results": {"caution": ["In rev-vdW-DF2 a carrier spreads over the cell, unlike in HSE06."]}}, "charge_with_the_Fermi_level_at_mid_gap": {"HSE06": "-1", "screened hybrid": "-1", "r²SCAN+rVV10": "-1", "rev-vdW-DF2": "-1"}, "charges_stable_within_the_gap": {"HSE06": [2, 1, -1], "screened hybrid": [2, 1, 0, -1]}, "charge_transition_levels": [{"transition": "(+2/+1)", "from_the_vacuum_eV": {"HSE06": -7.01, "screened hybrid": -7.01, "r²SCAN+rVV10": -6.95, "rev-vdW-DF2": -6.92, "r²SCAN+rVV10 with spin–orbit coupling": -6.95}, "above_the_valence_band_eV": {"HSE06": 0.04, "screened hybrid": 0.48, "r²SCAN+rVV10": -0.24, "rev-vdW-DF2": -0.4, "r²SCAN+rVV10 with spin–orbit coupling": -0.31}, "below_the_conduction_band_eV": {"HSE06": 2.14, "screened hybrid": 2.57, "r²SCAN+rVV10": 1.87, "rev-vdW-DF2": 1.63, "r²SCAN+rVV10 with spin–orbit coupling": 1.87}}, {"transition": "(+1/0)", "caution": "Some of these results are doubtful; see the notes after them.", "from_the_vacuum_eV": {"HSE06": -6.23, "screened hybrid": -6.39, "r²SCAN+rVV10": -6.43, "rev-vdW-DF2": -6.4, "r²SCAN+rVV10 with spin–orbit coupling": -6.41}, "above_the_valence_band_eV": {"HSE06": 0.83, "screened hybrid": 1.1, "r²SCAN+rVV10": 0.28, "rev-vdW-DF2": 0.12, "r²SCAN+rVV10 with spin–orbit coupling": 0.23}, "below_the_conduction_band_eV": {"HSE06": 1.36, "screened hybrid": 1.95, "r²SCAN+rVV10": 1.34, "rev-vdW-DF2": 1.1, "r²SCAN+rVV10 with spin–orbit coupling": 1.34}, "notes_on_the_results": {"caution": ["In rev-vdW-DF2 a carrier spreads over the cell, unlike in HSE06. In HSE06 the charge 0 is never the lowest (negative U)."]}}, {"transition": "(0/-1)", "caution": "Some of these results are doubtful; see the notes after them.", "from_the_vacuum_eV": {"HSE06": -6.25, "screened hybrid": -6.27, "r²SCAN+rVV10": -6.24, "rev-vdW-DF2": -6.23, "r²SCAN+rVV10 with spin–orbit coupling": -6.24}, "above_the_valence_band_eV": {"HSE06": 0.8, "screened hybrid": 1.22, "r²SCAN+rVV10": 0.47, "rev-vdW-DF2": 0.29, "r²SCAN+rVV10 with spin–orbit coupling": 0.4}, "below_the_conduction_band_eV": {"HSE06": 1.38, "screened hybrid": 1.83, "r²SCAN+rVV10": 1.16, "rev-vdW-DF2": 0.93, "r²SCAN+rVV10 with spin–orbit coupling": 1.16}, "notes_on_the_results": {"caution": ["In rev-vdW-DF2 a carrier spreads over the cell, unlike in HSE06. In HSE06 the charge 0 is never the lowest (negative U)."]}}, {"transition": "(+1/-1)", "from_the_vacuum_eV": {"HSE06": -6.24, "screened hybrid": -6.33, "r²SCAN+rVV10": -6.33, "rev-vdW-DF2": -6.31, "r²SCAN+rVV10 with spin–orbit coupling": -6.33}, "above_the_valence_band_eV": {"HSE06": 0.82, "screened hybrid": 1.16, "r²SCAN+rVV10": 0.37, "rev-vdW-DF2": 0.21, "r²SCAN+rVV10 with spin–orbit coupling": 0.31}, "below_the_conduction_band_eV": {"HSE06": 1.37, "screened hybrid": 1.89, "r²SCAN+rVV10": 1.25, "rev-vdW-DF2": 1.01, "r²SCAN+rVV10 with spin–orbit coupling": 1.25}}], "agreement_of_the_methods": "HSE06, r²SCAN+rVV10 and rev-vdW-DF2 agree on the sign of the formation energy from the elements, and span 0.24 eV, or 8% of the largest. HSE06, screened hybrid, r²SCAN+rVV10 and rev-vdW-DF2 agree on its charge at mid-gap. From the vacuum, the 4 functionals' (+2/+1) levels span 0.09 eV, or 4% of HSE06's gap. From the vacuum, the 4 functionals' (+1/0) levels span 0.20 eV, or 9% of HSE06's gap. From the vacuum, the 4 functionals' (0/-1) levels span 0.04 eV, or 2% of HSE06's gap. From the vacuum, the 4 functionals' (+1/-1) levels span 0.09 eV, or 4% of HSE06's gap.", "states": [{"charge": 2, "method": "HSE06", "net_spin_μB": 1, "structure": "One P lies 0.57 Å inwards and 0.55 Å sideways from a site of S, with 1 S at 2.21 Å and 3 Hf at 2.56 (×2) and 3.02 Å.", "largest_moments_μB": ["P 0.53", "S 0.07", "S 0.07", "Hf 0.06"], "Bader_charges_e": ["P -0.31"], "one_electron_levels_in_the_gap_eV": {"HSE06": ["1.24: down, empty, 45% on P, 38% on S, 17% on Hf"], "r²SCAN+rVV10 with spin–orbit coupling": ["0.60: empty"]}, "charge_correction_eV": 1.91, "nearest_atoms": ["P 0.00 0.00 0.86", "S 1.06 -0.61 -0.98", "Hf -0.71 -2.27 -0.10", "Hf 1.61 1.75 -0.09", "Hf -2.41 1.40 -0.29", "S 1.23 -2.96 1.45", "S 3.18 0.42 1.46", "S -2.30 -0.87 -1.49", "S -0.39 2.43 -1.49", "S -4.01 0.28 1.30", "S -2.25 3.34 1.30", "Hf 3.21 -1.85 0.25", "S 1.39 3.59 1.42", "S -2.42 -3.00 1.41"], "next_states_found": [{"higher_by_eV": {"HSE06": 0.81}, "net_spin_μB": 3, "structure": "One P lies 0.05 Å outwards from a site of S, with 3 Hf at 2.86 Å. The sheet bends by 0.3 Å across the cell."}]}, {"charge": 1, "method": "HSE06", "net_spin_μB": 0, "structure": "One P lies 0.43 Å inwards and 0.38 Å sideways from a site of S, with 1 S at 2.30 Å and 3 Hf at 2.54 (×2) and 2.76 Å. The sheet bends by 0.2 Å across the cell.", "Bader_charges_e": ["P -0.68"], "one_electron_levels_in_the_gap_eV": {"HSE06": ["0.17: filled, 54% on S, 34% on P, 12% on Hf"], "r²SCAN+rVV10 with spin–orbit coupling": ["0.09 (×2): filled"]}, "charge_correction_eV": 0.48, "nearest_atoms": ["P 0.00 0.00 1.08", "S 1.15 -0.66 -0.80", "Hf -0.58 -2.27 0.12", "Hf 1.69 1.64 0.12", "Hf -2.10 1.21 -0.25", "S 1.40 -3.09 1.58", "S 3.38 0.33 1.58", "S -0.19 2.40 -1.47", "S -2.17 -1.03 -1.48", "S -2.11 3.25 1.31", "S -3.87 0.20 1.31", "S 1.51 3.57 1.53", "S -2.34 -3.09 1.53", "Hf 3.31 -1.91 0.35"], "next_states_found": [{"higher_by_eV": {"HSE06": 0.07}, "net_spin_μB": 0, "structure": "One S lies 0.25 Å outwards and 1.15 Å sideways from a site of S, with 1 P at 2.15 Å and 2 Hf at 2.52 and 2.76 Å. From it, that site's other neighbours are 1 Hf at 3.93 Å. One P lies 0.07 Å outwards and 0.40 Å sideways from a site of S, with 1 S at 2.15 Å and 3 Hf at 2.66 (×2) and 2.75 Å. Those two sites are 3.65 Å apart, in one plane of atoms. The sheet bends by 0.3 Å across the cell."}, {"higher_by_eV": {"HSE06": 0.58}, "net_spin_μB": 2, "structure": "One P lies 0.13 Å sideways from a site of S, with 3 Hf at 2.65, 2.68 and 2.81 Å."}]}, {"charge": 0, "method": "HSE06", "net_spin_μB": 1, "structure": "One P lies on a site of S, with 3 Hf at 2.59 Å.", "largest_moments_μB": ["P 0.61", "S 0.06", "S 0.06", "S 0.06"], "Bader_charges_e": ["P -1.00"], "one_electron_levels_in_the_gap_eV": {"HSE06": ["0.15 (×2): down, filled, 72% on S, 18% on P, 10% on Hf", "1.20: down, empty, 47% on P, 32% on S, 20% on Hf"], "r²SCAN+rVV10 with spin–orbit coupling": ["0.01: filled", "0.55: empty"]}, "nearest_atoms": ["P 0.00 0.00 1.43", "Hf 0.00 -2.15 0.01", "Hf 1.87 1.08 0.01", "Hf -1.87 1.08 0.00", "S 1.81 -1.05 -1.40", "S -1.81 -1.05 -1.40", "S 0.00 2.09 -1.40", "S -1.83 3.18 1.44", "S -3.67 0.00 1.44", "S 1.84 -3.18 1.44", "S 3.67 0.00 1.44", "S 1.84 3.18 1.44", "S -1.84 -3.18 1.44"], "next_states_found": [{"higher_by_eV": {"HSE06": 1.08}, "net_spin_μB": 1, "structure": "One P lies 0.43 Å inwards and 0.37 Å sideways from a site of S, with 1 S at 2.31 Å and 3 Hf at 2.54 (×2) and 2.74 Å. The sheet bends by 0.2 Å across the cell."}]}, {"charge": -1, "method": "HSE06", "net_spin_μB": 0, "structure": "One P lies 0.12 Å outwards from a site of S, with 3 Hf at 2.51 Å.", "Bader_charges_e": ["P -1.31"], "one_electron_levels_in_the_gap_eV": {"HSE06": ["0.10: filled, 44% on S, 40% on P, 16% on Hf"], "r²SCAN+rVV10 with spin–orbit coupling": ["0.01 (×2): filled"]}, "charge_correction_eV": 0.48, "nearest_atoms": ["P 0.00 0.00 1.63", "Hf 0.00 -2.03 0.16", "Hf 1.76 1.02 0.16", "Hf -1.76 1.02 0.16", "S 0.00 2.11 -1.34", "S -1.82 -1.05 -1.35", "S 1.83 -1.05 -1.35", "S -1.86 -3.20 1.50", "S -1.84 3.21 1.50", "S 1.86 -3.20 1.50", "S 3.70 -0.01 1.50", "S -3.70 -0.01 1.50", "S 1.84 3.21 1.50"]}], "lowest_neutral_shapes_of_the_search": [{"method": "r²SCAN+rVV10, roughly, in the small cell", "above_the_lowest_eV": 0.0, "net_spin_μB": 1, "structure": "One P lies on a site of S, with 3 Hf at 2.57 Å."}, {"method": "r²SCAN+rVV10, roughly, in the small cell", "above_the_lowest_eV": 1.38, "net_spin_μB": 1, "structure": "One P lies 0.46 Å inwards and 0.37 Å sideways from a site of S, with 1 S at 2.31 Å and 3 Hf at 2.52 (×2) and 2.72 Å."}], "run_times": ["r²SCAN+rVV10 single point in our DFT code (36 atoms): 14 s on 4 vCPUs (AMD EPYC).", "r²SCAN+rVV10 rough relaxations of the search, up to eight in turn, in our DFT code, 17 runs (36 atoms): 26 to 1,681 s each on 4 vCPUs (AMD EPYC, Intel Xeon).", "relaxations with a learned potential, and not DFT (36 atoms): 2 s on one shared H100.", "relaxations with the learned potential PET-MAD, and not DFT (36 atoms): 78 s on 16 vCPUs (AMD EPYC).", "r²SCAN+rVV10 single point in our DFT code, 6 runs (108 atoms): 43 to 92 s each on 16 vCPUs (AMD EPYC).", "r²SCAN+rVV10 relaxation in our DFT code, 9 runs (108 atoms): 132 to 579 s each on 16 vCPUs (AMD EPYC, Intel Xeon).", "HSE06 single point in our DFT code (108 atoms): 17 s on one H200.", "HSE06 relaxation in our DFT code, 7 runs (108 atoms): 177 to 1,044 s each on 16 vCPUs (AMD EPYC, Intel Xeon).", "HSE06 relaxation in our DFT code, 3 runs (108 atoms): 14 to 28 s each on one H200.", "HSE06 search for a lower electronic state in our DFT code (108 atoms): 466 s on 32 vCPUs (AMD EPYC).", "r²SCAN+rVV10 search for a lower electronic state in our DFT code, 5 runs (108 atoms): 166 to 512 s each on 16 vCPUs (AMD EPYC, Intel Xeon).", "screened hybrid single point in our DFT code (108 atoms): 38 s on one H200.", "screened hybrid single point with a search for a lower electronic state in our DFT code (108 atoms): 1,872 s on 32 vCPUs (AMD EPYC).", "rev-vdW-DF2 single point in our DFT code (108 atoms): 30 s on 16 vCPUs (AMD EPYC).", "rev-vdW-DF2 relaxation with a search for a lower electronic state in our DFT code, 4 runs (108 atoms): 77 to 849 s each on 16 vCPUs (AMD EPYC, Intel Xeon).", "r²SCAN+rVV10 spin–orbit single point in our DFT code (108 atoms): 22 s on one H100.", "r²SCAN+rVV10 spin–orbit single point with a search for a lower electronic state in our DFT code, 2 runs (108 atoms): 389 to 1,022 s each on 32 vCPUs (AMD EPYC, Intel Xeon).", "HSE06 search for a lower electronic state in our DFT code, 2 runs (108 atoms): 46 to 47 s each on one H200.", "HSE06 search for a lower electronic state in our DFT code, 2 runs (108 atoms): 2,740 to 4,289 s each on 16 vCPUs (Intel Xeon).", "screened hybrid single point with a search for a lower electronic state in our DFT code, 2 runs (108 atoms): 45 to 52 s each on one H200.", "r²SCAN+rVV10 spin–orbit single point with a search for a lower electronic state in our DFT code, 2 runs (108 atoms): 19 to 24 s each on one H200.", "screened hybrid single point with a search for a lower electronic state in our DFT code, in which at least one calculation stopped for want of memory (108 atoms): 1,207 s on 16 vCPUs (AMD EPYC).", "screened hybrid single point with a search for a lower electronic state in our DFT code (108 atoms): 2,823 s on 60 vCPUs (Intel Xeon)."]}